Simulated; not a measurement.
{"formula": "Al2Se3", "space_group": "Cc", "property": "point defect", "of": {"defect": "Be on Al's site", "site": ["Al", "4a", 0.1589, 0.4035, 0.4879]}, "method": {"name": "r²SCAN supercell at one k-point, searched from several starting structures in PBEsol, corrected for its size, and set against HSE06's band edges", "program": "VASP 6.6.1, with our DFT code for the band edges and the permittivity, and pydefect 0.10.1 for the correction", "known_error": "Twenty-four acceptors' levels were 0.26 eV from measured ones on average, and mostly too deep, and localised holes were up to 0.8 eV too deep; formation energies were 0.5 eV off for Schottky and Frenkel pairs, nearly all in halides, and a like calculation of neutral oxygen vacancies was 0.8 eV off."}, "notes": ["Charges from +1 to −1 were calculated, in a supercell of 50 atoms whose images lie 10.2 Å apart. There, at one mean-value k-point, away from Γ, VASP relaxed twelve defect structures with PBEsol, and then, with r²SCAN, the best at each charge that the defect held. A relaxation stops, often at its first step in the second functional, once it is predicted to gain under 4 meV more in the first or 8 meV in the second, and that gain is counted. One that runs out of steps may have up to 50 meV left. The size correction (after Kumagai and Oba) uses a static permittivity of 7.2 to 10.3 by axis. Of two sites it is on the one that is lowest at a charge of −1, by 0.02 eV in PBEsol. Its other charges were started only there, and on another site its levels may differ.", "The remaining notes are on the crystal's structure and ground state.", "The gap in r²SCAN is typically 20 to 30% too narrow, by our tests."], "caution": "Some of these results are doubtful; see the notes after them.", "structure": {"cell": {"a": 11.824, "b": 6.78, "c": 7.392, "beta": 121.09}, "sites": [["Al", "4a", 0, 0.0657, 0], ["Al", "4a", 0.1589, 0.4035, 0.4879], ["Se", "4a", 0.0292, 0.4139, 0.1035], ["Se", "4a", 0.2021, 0.0889, 0.6288], ["Se", "4a", 0.3628, 0.4112, 0.1152]], "relaxed_in": "r²SCAN", "starting_structure": "a measured one from the Crystallography Open Database"}, "values": {"host_band_gap_eV": 2.89, "stable_charges": [0, -1], "further_charges_may_be_stable": true, "transition_levels": [{"charges": "0/-1", "above_valence_band_eV": 0.78, "below_conduction_band_eV": 2.12, "kind": "hole localised at the defect"}], "formation_energy_with_fermi_level_at_valence_band_top_eV": {"+1": 1.46, "0": 0.62, "-1": 1.4}, "formation_energy_with_fermi_level_in_mid_gap_eV": -0.05, "growth_for_these_energies": {"favours_the_defect": "most", "chemical_potentials_from_elements_at_0_K_eV": {"Be": -1.95, "Al": -2.51}, "in_equilibrium_with": ["elemental Se", "solid BeAl₂Se₄ (structure by analogy)"]}, "unpaired_electrons": {"0": 1, "-1": 0}, "capture_of_a_carrier": {"charge_before": 0, "captures": "electron", "zero_phonon_line_eV": 2.12, "relaxation_energy_eV": 0.41, "mean_phonon_energy_meV": 40, "huang_rhys_factor": 10.1, "classical_barrier_to_nonradiative_capture_eV": 1.8, "emission_peak_if_radiative_eV": 1.71, "emission_width_at_300_K_eV": 0.37}}, "ground_state": {"method": "r²SCAN", "program": "our DFT code", "energy_above_hull_meV_per_atom": 0, "magnetic_order": "none"}, "notes_on_the_results": {"notes": ["Aligned by the mean electrostatic potential, HSE06's valence-band top lies 0.35 eV below r²SCAN's, and its conduction-band bottom 0.03 eV above r²SCAN's, whose gap is 2.51 eV with the supercell's settings. Unless it is said below, a deep level stays put while those edges move, so its depth changes by that edge's shift.", "At the level (0/−1) the hole is localised on a single Se (one with 1 Al and 1 Be neighbours). Its energy is taken from the orbital that it empties, in the distorted cell with that orbital filled, since r²SCAN would spread it out, and moves with the valence-band top from r²SCAN to HSE06. It isn't known whether the defect can turn positive, since no starting structure put a second hole into the first one's distortion.", "At a charge of −1, it has 4 Se at 2.14 to 2.31 Å, where Al had 4 Se at 2.31 to 2.44 Å. At a charge of 0 the defect has the localised hole. 62% of its orbital is on one Se, with 23% in all on two more Se nearby. The first Se's bond to Be, of 2.14 Å, lengthens by 0.12 Å, and its bond to Al, of 2.28 Å, lengthens by 0.09 Å.", "At a charge of 0 the defect can capture an electron from the conduction-band bottom, which frees 2.12 eV. The atoms then move, by 4.0 amu^½ Å in mass-weighted distance, and give 0.41 eV to phonons, so the emission peaks at 1.71 eV. Of that relaxation, 0.10 eV is the correction for the cell's size, mostly for the ions' polarisation beyond it. The motion and its forces are only those within the cell. By the forces that set off that motion, the phonons' mean energy is 40 meV, and so the Huang–Rhys factor is 10. That makes the band 0.30 eV wide at half its height in the cold, and 0.37 eV at 300 K. The two states' parabolas cross 1.8 eV up, which is the classical barrier to capture without light. Any error in HSE06's gap passes into these energies. Stiff modes rule the phonons' mean energy, so the Huang–Rhys factor is a lower bound. In our tests in GaN, this method's emission peaks were 0.15 to 0.9 eV too low.", "With the Fermi level less than 1.49 eV below the conduction-band bottom its energy is below zero, so it would form until it had pushed the Fermi level back.", "Only the nearest neighbours are listed, so longer bonds may be left out. HSE06 often makes so wide a gap too narrow, by a few tenths of an eV or, in the widest, by over 2 eV, so levels may lie further from one edge or both than is given, and one just inside the true gap may be missed. The edges' error also passes into the formation energies of charged states, and of those with a shallow or localised carrier."]}, "run_times": {"this_property": ["Our DFT code, r²SCAN single point (10 atoms, 36 k-points): 8 s on 4 vCPUs (AMD EPYC).", "Our DFT code, HSE06 single point with band energies (10 atoms, 36 k-points, bands at 5 k-points): 94 s on 16 vCPUs (AMD EPYC).", "Our DFT code, r²SCAN single point with band energies (10 atoms, 75 k-points, bands at 4 k-points): 13 s on 4 vCPUs (AMD EPYC).", "Our DFT code, r²SCAN DFPT Γ-point phonons, permittivity and Born charges with their ground state (10 atoms, 60 k-points, further k-points of its own for the field's response): 46 s on 16 vCPUs (AMD EPYC).", "pydefect, finite-size charge corrections, 16 runs: 2 to 3 s each on 4 vCPUs (AMD EPYC), summing to 39 s.", "Its runs, timed or not, include those on the perfect crystal, and any on an element, but not those behind its hull of competing phases."]}}